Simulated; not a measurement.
{"formula": "Zr3MoMn8", "space_group": "P1", "property": "Bader charges", "method": {"name": "r²SCAN, with Bader's analysis of the density", "program": "our DFT code", "known_error": "In our tests on over 100 crystals, our DFT code's and VASP's mean charges of an element differed by 0.01 e in the median, and by about 0.3 e at most, in perchlorates, where our DFT code's match a calculation with all the electrons."}, "notes": ["Sites are numbered by element in the order of the structure's list, and are given only where an element's atoms differ by 0.05 e or more.", "A Bader charge is not an oxidation state: in a salt it's usually smaller, and in an alloy it also counts how the atoms share the space.", "Our own script averages the atoms' charges, and gives any maximum of the density on a bond between two like atoms of a non-metal or metalloid to those atoms.", "Electrons between the atoms, as in an electride, count as an atom's unless the density has a maximum there.", "The remaining notes are on the crystal's structure and ground state.", "A non-collinear magnetic order, of which none was calculated, may be lower.", "r²SCAN can give a metal moments that are too large, or that the real one lacks, and can choose the wrong order.", "r²SCAN's large moments on Mn made several metals' volumes over 5% too large in our tests."], "caution": "The crystal's structure or ground state is in some doubt; see the notes after the results.", "structure": {"cell": {"a": 5.087, "b": 5.128, "c": 8.884, "alpha": 73.57, "beta": 73.64, "gamma": 60.67}, "sites": [["Zr", "1a", 0, 0, 0], ["Zr", "1a", 0.1182, 0.1292, 0.6206], ["Zr", "1a", 0.503, 0.5024, 0.4822], ["Mo", "1a", 0.6203, 0.6214, 0.1159], ["Mn", "1a", 0.0693, 0.5768, 0.8162], ["Mn", "1a", 0.0861, 0.5538, 0.2992], ["Mn", "1a", 0.0941, 0.0522, 0.2953], ["Mn", "1a", 0.3118, 0.3187, 0.0569], ["Mn", "1a", 0.5694, 0.077, 0.813], ["Mn", "1a", 0.5764, 0.5827, 0.8128], ["Mn", "1a", 0.592, 0.0479, 0.3018], ["Mn", "1a", 0.8094, 0.8133, 0.5553]], "relaxed_in": "r²SCAN", "starting_structure": "a calculated one from the Alexandria database"}, "values": {"mean_charges_e": {"Zr": 1.24, "Mo": -0.33, "Mn": -0.42}, "charges_of_unlike_sites_e": {"Zr1": 1.34, "Zr2": 1.16, "Zr3": 1.22, "Mn1": -0.47, "Mn2": -0.37, "Mn3": -0.38, "Mn4": -0.26, "Mn5": -0.49, "Mn6": -0.44, "Mn7": -0.41, "Mn8": -0.57}, "mean_basin_volumes_Å3": {"Zr": 15.5, "Mo": 20.2, "Mn": 15.5}}, "ground_state": {"method": "r²SCAN", "program": "our DFT code", "energy_above_hull_meV_per_atom": 73, "magnetic_order": "ferrimagnetic", "kind_of_order_is_decided_in_this_method": false}, "notes_on_the_results": {"notes": ["The remaining notes are on the crystal's structure and ground state.", "The crystal's relaxation began in space group R3m with 12 atoms in the primitive cell, and didn't keep that symmetry.", "The magnetic order is undecided, since the lowest states are too close to rank with confidence.", "Against the structure on which the magnetic orders were first compared, the lowest one's relaxation strains the crystal by up to 2.2% and shifts atoms by up to 0.12 Å."]}, "run_times": {"this_property": ["Our DFT code, r²SCAN single point with Bader charges (12 atoms, 500 k-points, spin-polarised): 2.9 min on 16 vCPUs (AMD EPYC)."]}}